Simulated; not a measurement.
{"formula": "Pt2Au", "space_group": "P-3m1", "property": "Mössbauer parameters", "of": {"nucleus": "197Au"}, "method": {"name": "r²SCAN", "program": "dft", "known_error": "Those of linear gold(I) were 11 to 38% too small, and those of square-planar gold(III) up to 1.9 mm/s off, most of all where the measured one is near zero."}, "notes": ["Spin–orbit coupling is left out, which can move the gradients at and beside Pt and Au. In our tests it moved some heavy elements' by next to nothing, and Bi's in Bi₂Se₃ by over half."], "structure": {"cell": {"a": 2.806, "c": 7.02}, "sites": [["Pt", "2d", "1/3", "2/3", 0.337], ["Au", "1a", 0, 0, 0]], "relaxed_in": "r²SCAN", "starting_structure": "a calculated one from the Alexandria database"}, "values": {"sites": {"Au": {"isomer_shift_mm_per_s": null, "quadrupole_splitting_mm_per_s": -0.22, "Vzz_1e21_V_per_m2": -2.04, "asymmetry": 0, "Vzz_axis": "along c"}}}, "ground_state": {"method": "r²SCAN", "program": "dft", "energy_above_hull_meV_per_atom": 38, "magnetic_order": "none"}, "notes_on_the_results": {"notes": ["The parameters are for atoms at rest. Velocities are for the γ ray of 77.3 keV. The splitting has the sign of eQVzz, for the ground level's tabulated quadrupole moment Q of +547 mb (Stone, IAEA, INDC(NDS)-0833, 2021).", "At Au the isomer shift comes out as −0.72 mm/s.", "By Löwdin's projections in the DFT code, Au's d orbitals hold 9.72 electrons, and dxy + dx²−y² − (dxz + dyz)/2 − dz² is +0.02, with z along the axis of Vzz. These counts move charge from anions to cations, so they compare only between sites with like neighbours, and to about 0.03 electron. A positive imbalance makes Vzz more positive, but uneven p orbitals, which aren't counted, often outweigh it.", "The isomer shift is against a source in Pt, from the density at the nucleus by a straight line that is fitted to the measured shifts of 12 sites. It misses those by nearly a fifth of their range, so the shift isn't given as a value."]}, "run_times": {"this_property": ["r²SCAN single point with electric field gradients (3 atoms, 23,814 k-points): 1.9 min on 4 vCPUs (Intel Xeon).", "r²SCAN single point with electric field gradients on a coarser k-mesh as a check (3 atoms, 9,000 k-points): 51 s on 4 vCPUs (Intel Xeon).", "r²SCAN single point (3 atoms, 4,608 k-points): 17 s on 4 vCPUs (AMD EPYC).", "Together these used 12 vCPU-minutes."]}}